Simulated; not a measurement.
{"formula": "Sb2SeS2", "space_group": "C2/m", "property": "orbital make-up of the electronic states", "method": {"name": "r²SCAN+rVV10, with Löwdin's projections of the states", "program": "our DFT code", "known_error": "In our tests on 61 crystals, our DFT code and VASP agreed within 0.05 eV on a centre and 1 point on a share nine times in ten, but another choice of orbitals often changes a share by 10 to 60% of itself, and typically moves a centre by 0.1 eV, or by 0.3 for an early metal's d and 0.7 for a metal's p."}, "notes": ["Our DFT code projects the states on free atoms' orbitals, made orthogonal by Löwdin's method, and our own script averages over energy, so counts and shares are approximate.", "A shell's centre is the mean energy of the middle 80% of its filled states, over all its element's atoms, and its marks are the means around their 10% and 90% points. Its count includes its share of the bonds, so a formally empty shell has one too.", "Energies are from the valence-band top, and states are counted down to −17 eV. A shell may have gaps between its marks, so its centre is a mean and needn't be a level. Weight in a distant band can pull a mark far out, and the centre too.", "The shares of the highest filled and the lowest empty state are means over any states that are degenerate with them. Those within 0.3 eV can differ, since a flatter band nearby can outweigh that state.", "The rest of the states lies in shells that aren't named, such as most elements' outer s, or in no orbital, as between the atoms.", "These states are calculated without spin–orbit coupling, which would split Sb 5p and Se 4p.", "The remaining notes are on the crystal's structure and ground state.", "Without spin–orbit coupling, a narrow gap in r²SCAN+rVV10 of a compound of Sb, Te, Hg or Tl can be too wide as well as too narrow."], "caution": "The crystal's structure or ground state is in some doubt; see the notes after the results.", "values": {"filled_shells": {"Sb 5s": {"electrons_per_atom": 1.9, "centre_eV": -8.47, "lower_mark_eV": -13.6, "upper_mark_eV": -1.5}, "Sb 5p": {"electrons_per_atom": 2.5, "centre_eV": null, "lower_mark_eV": null, "upper_mark_eV": -1.6}, "Se 4p": {"electrons_per_atom": 4.5, "centre_eV": -2.66, "lower_mark_eV": -6.3, "upper_mark_eV": -0.7}, "S 3p": {"electrons_per_atom": 4.5, "centre_eV": -2.78, "lower_mark_eV": -6.1, "upper_mark_eV": -0.8}}, "shares_within_0.3_eV_of_the_valence_band_top_percent": {"S 3p": 57, "Se 4p": 20, "Sb 5s": 13, "Sb 5p": 6, "the rest": 3}, "shares_within_0.3_eV_of_the_conduction_band_bottom_percent": {"Sb 5p": 56, "S 3p": 17, "Se 4p": 8, "Sb 5s": 5, "the rest": 14}, "shares_of_the_highest_filled_state_percent": {"S 3p": 53, "Se 4p": 23, "Sb 5s": 17, "Sb 5p": 4, "the rest": 3}, "shares_of_the_lowest_empty_state_percent": {"Sb 5p": 60, "S 3p": 12, "Se 4p": 11, "Sb 5s": 3, "the rest": 13}}, "structure": {"cell": {"a": 14.634, "b": 3.837, "c": 9.518, "beta": 96.96}, "sites": [["Sb", "4i", 0.0069, 0, 0.2867], ["Sb", "4i", 0.2497, 0, 0.6925], ["Se", "4i", 0.358, 0, 0.4966], ["S", "4i", 0.1495, 0, 0.1654], ["S", "4i", 0.4315, 0, 0.1451]], "relaxed_in": "r²SCAN+rVV10", "starting_structure": "a calculated one from the Alexandria database"}, "ground_state": {"method": "r²SCAN+rVV10", "program": "our DFT code", "energy_above_hull_meV_per_atom": 57, "magnetic_order": "none"}, "notes_on_the_results": {"notes": ["Part of Sb 5p lies far down, among the s bands, which pull its lower mark down to −12.0 eV, and can pull its centre too, which comes out at −4.40 eV, so neither is given as a value.", "The remaining notes are on the crystal's structure and ground state.", "The crystal's relaxation began in space group P-1 with 10 atoms in the primitive cell, and ended within 0.03 Å of the higher symmetry of space group C2/m.", "Started from a learned potential's guess instead, DFT relaxes the crystal into another form, with space group C2/m and 25.88 Å³ per atom, which is 13 meV per atom lower, and which the energy above the hull doesn't count."]}, "run_times": {"this_property": ["Our DFT code, r²SCAN+rVV10 single point with density of states (10 atoms, 84 k-points, 720-point k-mesh for the density of states): 33 s on 16 vCPUs (AMD EPYC)."]}}